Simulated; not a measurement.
{"formula": "Y4MgAg2Au", "space_group": "R-3m", "property": "electric field gradients and quadrupole couplings", "method": {"name": "r²SCAN", "program": "dft", "known_error": "These runs use's own PAW data, which differ from the ground state's."}, "notes": ["The gradients are for atoms at rest. Vzz is the tensor's principal value of largest size. A coupling is the size of eQVzz/h, for the isotope's tabulated quadrupole moment Q (Stone, IAEA, INDC(NDS)-0833, 2021). A site's number counts its element's sites in the structure's order.", "Spin–orbit coupling is left out, which can move the gradients at and beside Au. In our tests it moved some heavy elements' by next to nothing, and Bi's in Bi₂Se₃ by over half."], "caution": "Some of these results are doubtful; see the notes after them.", "structure": {"cell": {"a": 5.156, "c": 25.473}, "sites": [["Y", "6c", 0, 0, 0.1302], ["Y", "6c", 0, 0, 0.3821], ["Mg", "3a", 0, 0, 0], ["Ag", "6c", 0, 0, 0.2611], ["Au", "3b", 0, 0, 0.5]], "relaxed_in": "r²SCAN", "starting_structure": "a calculated one from the Alexandria database"}, "values": {"sites": {"Y1": {"Vzz_1e21_V_per_m2": 0.4, "asymmetry": 0.0}, "Y2": {"Vzz_1e21_V_per_m2": -0.95, "asymmetry": 0.0}, "Mg": {"Vzz_1e21_V_per_m2": -0.73, "asymmetry": 0.0, "isotope": "25Mg", "quadrupole_coupling_size_MHz": 3.53, "highest_NQR_line_MHz": 1.06}, "Ag": {"Vzz_1e21_V_per_m2": 1.73, "asymmetry": 0.0}, "Au": {"Vzz_1e21_V_per_m2": 9.51, "asymmetry": 0.0, "Vzz_axis": "along c (towards a neighbouring Y)", "isotope": "197Au", "quadrupole_coupling_size_MHz": 126, "highest_NQR_line_MHz": 62.9}}}, "ground_state": {"method": "r²SCAN", "program": "dft", "energy_above_hull_meV_per_atom": 32, "magnetic_order": "none"}, "notes_on_the_results": {"notes": ["By Löwdin's projections in the DFT code, Au's d orbitals hold 9.57 electrons, and dxy + dx²−y² − (dxz + dyz)/2 − dz² is 0.00, with z along the axis of Vzz. These counts move charge from anions to cations, so they compare only between sites with like neighbours, and to about 0.03 electron. A positive imbalance makes Vzz more positive, but uneven p orbitals, which aren't counted, often outweigh it.", "The gradient at Au is less sure than the known error says. Those of linear gold(I) were 11 to 38% too small, and those of square-planar gold(III) up to 1.9 mm/s off, most of all where the measured one is near zero.", "At Y1, Y2, Mg and Ag, a coarser mesh of k-points may change the gradient by up to a quarter, or by 0.04 × 10²¹ V/m² where it is small."]}, "run_times": {"this_property": ["r²SCAN single point with electric field gradients (8 atoms, 2,048 k-points): 1.8 min on 4 vCPUs (Intel Xeon).", "r²SCAN single point with electric field gradients on a coarser k-mesh as a check (8 atoms, 1,323 k-points): 72 s on 4 vCPUs (Intel Xeon).", "r²SCAN single point (8 atoms, 500 k-points): 22 s on 4 vCPUs (AMD EPYC).", "Together these used 13 vCPU-minutes."]}}